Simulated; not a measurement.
{"formula": "CuAu14Ga", "space_group": "Amm2", "property": "electric field gradients and quadrupole couplings", "method": {"name": "r²SCAN", "program": "dft", "known_error": "In our tests on 74 crystals, 83 quadrupole couplings of various elements lay typically 10% from the measured ones, and within 25% four times in five, though small ones can be far off."}, "notes": ["Spin–orbit coupling is left out, which can move the gradients at and beside Au. In our tests it moved some heavy elements' by next to nothing, and Bi's in Bi₂Se₃ by over half."], "caution": "Some of these results are doubtful; see the notes after them.", "structure": {"cell": {"a": 9.436, "b": 5.852, "c": 9.92}, "sites": [["Cu", "2a", 0, 0, 0], ["Au", "2b", 0.5, 0, 0.1506], ["Au", "2b", 0.5, 0, 0.6523], ["Au", "4c", 0.2481, 0, 0.8264], ["Au", "4c", 0.2524, 0, 0.3231], ["Au", "4d", 0, 0.2477, 0.2587], ["Au", "4e", 0.5, 0.25, 0.9052], ["Au", "8f", 0.2331, 0.2504, 0.0722], ["Ga", "2a", 0, 0, 0.5015]], "relaxed_in": "r²SCAN", "starting_structure": "a calculated one from the Alexandria database"}, "values": {"sites": null}, "ground_state": {"method": "r²SCAN", "program": "dft", "energy_above_hull_meV_per_atom": 26, "magnetic_order": "none"}, "notes_on_the_results": {"notes": ["The gradients are for atoms at rest. Vzz is the tensor's principal value of largest size, in 10²¹ V/m², and η its asymmetry. C_Q is the size of eQVzz/h, for ¹⁹⁷Au, which has spin 3/2 and Q = +547 mb (Stone, IAEA, INDC(NDS)-0833, 2021). A site's number counts its element's sites in the structure's order. None is given as a value, since a gradient at Au didn't settle.", "At Au1, Vzz = +4.19 along a and η = 0.71, so ¹⁹⁷Au has C_Q = 55.4 MHz and its NQR line at 30.0 MHz. A coarser mesh of k-points changes it by 24%.", "At Au2, Vzz = +4.96 along a and η = 0.25, so ¹⁹⁷Au has C_Q = 65.6 MHz and its NQR line at 33.1 MHz. A coarser mesh of k-points changes it by 19%.", "At Au3, Vzz = +2.08 along its bonds to Au and Cu and η = 0.44, so ¹⁹⁷Au has C_Q = 27.5 MHz and its NQR line at 14.2 MHz. A coarser mesh of k-points changes it by 17%.", "At Au4, Vzz = +4.57 along its bonds to Au and Ga and η = 0.27, so ¹⁹⁷Au has C_Q = 60.5 MHz and its NQR line at 30.6 MHz.", "At Au5, Vzz = +10.4 at 13° to its shortest bond (to Ga) and η = 0.63, so ¹⁹⁷Au has C_Q = 137 MHz and its NQR line at 73.1 MHz. A coarser mesh of k-points changes it by 9%.", "The gradient at Au6 didn't settle, since its Vzz of about −2.11 changes by 0.94 on a coarser mesh of k-points.", "At Au7, Vzz = +7.18 at 20° to its shortest bond (to Ga) and η = 0.30, so ¹⁹⁷Au has C_Q = 95.0 MHz and its NQR line at 48.2 MHz. A coarser mesh of k-points changes it by 7%.", "By Löwdin's projections, Au2's d orbitals hold 9.78 electrons, and dxy + dx²−y² − (dxz + dyz)/2 − dz² is −0.01, with z along the axis of Vzz; Au5's d orbitals hold 9.74 electrons, and dxy + dx²−y² − (dxz + dyz)/2 − dz² is +0.04, with z along the axis of Vzz; Au7's d orbitals hold 9.75 electrons, and dxy + dx²−y² − (dxz + dyz)/2 − dz² is +0.03, with z along the axis of Vzz. These counts move charge from anions to cations, so they compare only between sites with like neighbours, and to about 0.03 electron. A positive imbalance makes Vzz more positive, but uneven p orbitals, which aren't counted, often outweigh it.", "Vzz at other sites: Cu +1.63, Ga +2.12.", "At another element's site that isn't called unsure, a coarser mesh of k-points may change the gradient by up to a quarter, or by 0.04 × 10²¹ V/m² where it is small."]}, "run_times": {"this_property": ["r²SCAN single point with electric field gradients, 2 runs (16 atoms, 800 eV cutoff): 39 s (336 k-points) and 77 s (847 k-points) on 16 vCPUs (AMD EPYC).", "r²SCAN single point (16 atoms, 768 k-points): 2.2 min on 16 vCPUs (Intel Xeon).", "Together these used 66 vCPU-minutes."]}}